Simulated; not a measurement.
{"formula": "GaHf6N3", "space_group": "P2_1/m", "property": "electric field gradients and quadrupole couplings", "method": {"name": "r²SCAN", "program": "dft", "known_error": "In our tests on 74 crystals, 83 quadrupole couplings of various elements lay typically 10% from the measured ones, and within 25% four times in five, though small ones can be far off."}, "notes": ["The gradients are for atoms at rest. Vzz is the tensor's principal value of largest size. A coupling is the size of eQVzz/h, for the isotope's tabulated quadrupole moment Q (Stone, IAEA, INDC(NDS)-0833, 2021). A site's number counts its element's sites in the structure's order.", "Spin–orbit coupling is left out, which can move the gradients at and beside Hf. In our tests it moved some heavy elements' by next to nothing, and Bi's in Bi₂Se₃ by over half."], "caution": "Some of these results are doubtful; see the notes after them.", "structure": {"cell": {"a": 10.033, "b": 3.199, "c": 10.057, "beta": 108.67}, "sites": [["Ga", "2e", 0.1136, 0.25, 0.3713], ["Hf", "2e", 0.0451, 0.25, 0.8715], ["Hf", "2e", 0.2574, 0.25, 0.1693], ["Hf", "2e", 0.4507, 0.25, 0.737], ["Hf", "2e", 0.6379, 0.25, 0.5469], ["Hf", "2e", 0.6545, 0.25, 0.0509], ["Hf", "2e", 0.8423, 0.25, 0.3661], ["N", "2e", 0.2351, 0.25, 0.7856], ["N", "2e", 0.4502, 0.25, 0.3561], ["N", "2e", 0.8594, 0.25, 0.9779]], "relaxed_in": "r²SCAN", "starting_structure": "a calculated one from the Alexandria database"}, "values": {"sites": {"Ga": {"Vzz_1e21_V_per_m2": 10.4, "asymmetry": 0.4, "Vzz_axis": "along b", "isotope": "69Ga", "quadrupole_coupling_size_MHz": 43.1, "highest_NQR_line_MHz": 22.1}, "Hf1": {"Vzz_1e21_V_per_m2": -14.3, "asymmetry": 0.93, "isotope": "177Hf", "quadrupole_coupling_size_MHz": 1164, "highest_NQR_line_MHz": 226}, "Hf2": {"Vzz_1e21_V_per_m2": 25.4, "asymmetry": 0.2, "isotope": "177Hf", "quadrupole_coupling_size_MHz": 2071, "highest_NQR_line_MHz": 442}, "Hf3": {"Vzz_1e21_V_per_m2": 7.93, "asymmetry": 0.31, "isotope": "177Hf", "quadrupole_coupling_size_MHz": 646, "highest_NQR_line_MHz": 137}, "Hf4": {"Vzz_1e21_V_per_m2": -7.01, "asymmetry": 0.17, "isotope": "177Hf", "quadrupole_coupling_size_MHz": 571, "highest_NQR_line_MHz": 122}, "Hf5": {"Vzz_1e21_V_per_m2": 12.7, "asymmetry": 0.58, "isotope": "177Hf", "quadrupole_coupling_size_MHz": 1034, "highest_NQR_line_MHz": 214}, "Hf6": {"Vzz_1e21_V_per_m2": -2.52, "asymmetry": 0.72, "isotope": "177Hf", "quadrupole_coupling_size_MHz": 206, "highest_NQR_line_MHz": 41.6}, "N1": {"Vzz_1e21_V_per_m2": -1.07, "asymmetry": 0.86, "isotope": "14N", "quadrupole_coupling_size_MHz": 0.531, "highest_NQR_line_MHz": 0.513}, "N2": {"Vzz_1e21_V_per_m2": 0.24, "asymmetry": 0.78, "isotope": "14N", "quadrupole_coupling_size_MHz": 0.116, "highest_NQR_line_MHz": 0.11}, "N3": {"Vzz_1e21_V_per_m2": 2.17, "asymmetry": 0.22, "isotope": "14N", "quadrupole_coupling_size_MHz": 1.07, "highest_NQR_line_MHz": 0.863}}}, "ground_state": {"method": "r²SCAN", "program": "dft", "energy_above_hull_meV_per_atom": 104, "magnetic_order": "none"}, "notes_on_the_results": {"notes": ["By Löwdin's projections, Ga's p orbital along the axis of Vzz holds 0.71 electrons, and the two across it 0.97 each on average. These counts move charge from anions to cations, so they compare only between sites with like neighbours, and to about 0.03 electron. In our tests such counts followed large changes of a gradient, but not always those of about 10%.", "At Hf1, Hf2, Hf3, Hf4, Hf5, Hf6, N1, N2 and N3, a coarser mesh of k-points may change the gradient by up to a quarter, or by 0.04 × 10²¹ V/m² where it is small.", "Where the asymmetry is near 1, Vzz's sign and axis say little."]}, "run_times": {"this_property": ["r²SCAN single point with electric field gradients, 2 runs (20 atoms): 44 s (300 k-points) and 92 s (624 k-points) on 16 vCPUs.", "r²SCAN single point (20 atoms, 300 k-points): 52 s on 16 vCPUs (AMD EPYC).", "Together these used 50 vCPU-minutes."]}}